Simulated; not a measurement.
{"formula": "Sr2CuSbP", "space_group": "Cmc2_1", "property": "optical response and colour of a metal", "method": {"name": "r²SCAN+rVV10", "program": "dft", "known_error": "In our tests on 21 metals, its reflectance near 633 nm missed the measured one by 4 percentage points in the median, but by 19 to 28 in copper, TiN and AuAl₂, and in an earlier test by 38 in VN."}, "notes": ["The spectrum is that of independent particles, without local fields or spin–orbit coupling. The free electrons' damping isn't calculated, but taken as 0.1 eV. The transitions between bands are smeared by 0.1 eV, and their lifetimes, which would smooth peaks and dips, are left out.", "A reflectance is a flat surface's at normal incidence, and the colour is that of its mirror reflection in daylight. They and ε are means over polarisations. The film is free-standing and has that mean ε, and the sunlight is AM1.5G. The sphere is far smaller than the wavelength, and a value for a range is a mean over photon energy. The dip is the lowest clear local minimum from 390 to 750 nm, and its place is only rough.", "r²SCAN+rVV10 puts the filled d bands of Cu too high, so any transitions from them begin too low, in a true metal by some tenths of an eV.", "The lowest plasmon is taken as the first energy at which ε₁ rises through zero with an ε₂ under 2, or under 5 if that zero is sharp. The strongest peak of energy loss can lie far higher. Over 8 eV ε₁ often grazes zero, so the plasmon can be many eV wide, and another zero could have counted. Its energy hasn't been tested against measurement."], "structure": {"cell": {"a": 4.045, "b": 17.319, "c": 7.779}, "sites": [["Sr", "4a", 0, 0.0133, 0], ["Sr", "4a", 0, 0.2595, 0.4329], ["Cu", "4a", 0, 0.3718, 0.1046], ["Sb", "4a", 0, 0.3882, 0.7762], ["P", "4a", 0, 0.1393, 0.7297]], "relaxed_in": "r²SCAN+rVV10", "starting_structure": "a calculated one from the Open Quantum Materials Database"}, "values": {"unscreened_plasma_energy_of_free_electrons_eV": 2.62, "least_unscreened_plasma_energy_over_polarisations_eV": 0.41, "polarisation_of_plasmon_and_onset": "along a", "lowest_plasmon_eV": 12.74, "interband_onset_eV": null, "reflectance_percent": {"450 nm": 28, "550 nm": 33, "633 nm": 27, "650 nm": 26}, "permittivity_at_633_nm": {"ε1": 7.1, "ε2": 4.7}, "dip_in_reflectance": {"wavelength_nm": 650, "reflectance_percent": 26}, "interband_ε2": {"0.5 eV": 17, "0.75 eV": 4.9, "1 eV": 3.5, "1.25 eV": 3.6, "1.5 eV": 7.0, "2 eV": 5.1, "3 eV": 7.1, "5 eV": 7.0}, "colour_CIELAB": {"L*": 63, "a*": -6, "b*": 4, "C*": 8}, "sunlight_absorbed_by_an_opaque_piece_percent": 65, "daylight_through_a_10_nm_film_percent": 49, "width_of_hyperbolic_range_eV": 0.77, "absorption_of_a_small_sphere_in_water_um2_per_um3": {"400 to 700 nm": 14, "700 to 1350 nm": 8.4}, "mean_interband_ε2_from_800_to_2500_nm": 5.9}, "ground_state": {"method": "r²SCAN+rVV10", "program": "dft", "energy_above_hull_meV_per_atom": 93, "magnetic_order": "none"}, "notes_on_the_results": {"notes": ["The free electrons' plasma energy is 2.62 eV (4.0 along a, 0.4 along b and 2.1 along c). The plasmon is given for light polarised along a, where the crystal conducts best. That polarisation's ε₁ first rises through zero at 1.67 eV, but with an ε₂ of 5.9 that is too damped to count as a plasmon. The lowest zero that is sharp, or has little loss, is the plasmon at 12.74 eV.", "Up to 8 eV, the mean ε₂ of the transitions between bands has local peaks of 7.4 at 1.6 eV, 7.9 at 2.4 eV and 8.5 at 4.2 eV. For light polarised along a, the ε₂ of the transitions between bands is already over 1 at 0.3 eV, the lowest energy that is looked at, so no onset is given. A clear window, in which it stays under 1 just above the plasmon, is looked for only where the plasmon lies under 5 eV.", "At 633 nm, depending on the polarisation, it reflects 25% along a, 31% along b and 25% along c, a contrast of 6 points.", "Between 0.5 and 5 eV, a small sphere of it in water absorbs with its most prominent peak at 1.73 eV, where its cross-section for each volume is 13 μm² per μm³ and ε is 0.40 + 5.7i for the polarisation that absorbs most. By 5 eV that cross-section has risen further, to 57. The sphere's plasmon needs ε₁ near −3.5 and a small ε₂.", "From 0.38 eV to 1.15 eV the crystal is hyperbolic: ε₁ is negative for one polarisation and positive for another, and in both larger in size than ε₂. The loss matters least at 0.76 eV, where ε is −32 + 12i along a, 8.8 + 1.5i along b and 2.3 + 5.6i along c. Its lower end is set by the positive ε₁, and just beyond it ε is 4.4 + 4.5i along b. Its upper end is set by the negative ε₁, and just beyond it ε is −5.2 + 5.4i along a."]}, "run_times": {"this_property": ["r²SCAN+rVV10 single point with independent-particle optics (10 atoms, 240 k-points, 120-point k-mesh for the optics, 155 bands, k·p interpolation between the k-points): 5.2 min on 4 vCPUs (Intel Xeon)."]}}